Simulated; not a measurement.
{"formula": "La5Sn3I", "space_group": "P6_3/mcm", "property": "relaxed structure and formation energy", "method": {"name": "r²SCAN", "program": "dft", "known_error": "On alloys and other crystals with few anions or none in our tests, it missed measured formation enthalpies by 0.05 eV per atom and volumes by 1.5% on average. Its competing phases and elements may have used one too. Put on one zero, their energies agreed within 0.13 meV per atom in nine of ten, but about one magnetic run in fifty ended in another state."}, "notes": ["A learned potential took the relaxation's first steps, and DFT finished it. No distortion of lower symmetry was looked for, except any that an order of spins or orbitals brings, so the crystal may be unstable against one.", "The values with spin–orbit coupling rest on a further run, with no atom moved and the spins started along c. All the others leave it out.", "The hull is built from a list of measured and predicted phases of these elements, in the same method. Most of those were relaxed by a learned potential and then loosely by DFT, which in a few left the potential's cell as it was.", "The states at the Fermi level are averaged over about 0.1 eV.", "A label such as La1 counts that element's sites, in the structure's order.", "Our list of phases has no other structure of this formula, so none was compared.", "r²SCAN can give a metal moments that are too large, or that the real one lacks, and can choose the wrong order."], "caution": "Some of these results are doubtful; see the notes after them.", "structure": {"cell": {"a": 9.794, "c": 7.164}, "sites": [["La", "4d", "1/3", "2/3", 0], ["La", "6g", 0.278, 0, 0.25], ["Sn", "6g", 0.6151, 0, 0.25], ["I", "2b", 0, 0, 0]], "relaxed_in": "r²SCAN", "before_relaxation": {"source": "a measured one from the Crystallography Open Database", "space_group": "P6_3/mcm", "cell": {"a": 9.673, "c": 6.987}, "sites": [["La", "4d", "1/3", "2/3", 0], ["La", "6g", 0.2708, 0, 0.25], ["Sn", "6g", 0.6149, 0, 0.25], ["I", "2b", 0, 0, 0]]}}, "values": {"formation_energy_eV_per_atom": -1.023, "energy_above_hull_meV_per_atom": 0, "cohesive_energy_eV_per_atom": 4.43, "band_gap_eV": 0.0, "states_at_fermi_level_per_eV_per_atom": 0.41, "unenhanced_sommerfeld_coefficient_mJ_per_K2_per_mol_of_atoms": 0.98, "density_g_per_cm3": 6.57, "volume_Å3_per_atom": 33.06, "magnetic_order": "ferromagnetic", "kind_of_order_is_decided_in_this_method": true, "net_moment_μB_per_formula_unit": 2.0, "formation_energy_with_spin_orbit_eV_per_atom": -1.023, "band_gap_with_spin_orbit_eV": 0.0, "states_at_fermi_level_with_spin_orbit_per_eV_per_atom": 0.43, "dimensions_of_bonding": 3, "is_polar": false, "nearest_neighbours_Å": {"La–I": 3.26, "La–Sn": 3.3}, "neighbours": {"La1": "6 Sn at 3.53 Å and 8 La (2 at 3.58 and 6 at 3.99 Å)", "La2": "2 I at 3.26 Å, 5 Sn (1 at 3.30, 2 at 3.37 and 2 at 3.73 Å) and 4 La at 3.99 Å", "Sn": "9 La at 3.30 to 3.73 Å", "I": "6 La at 3.26 Å [ILa₆ octahedron]"}, "lowest_mixture_of_other_formulas": [{"formula": "La5Sn3", "space_group": "I4/mcm", "share_of_atoms": 0.395, "formation_energy_eV_per_atom": -0.832, "structure_is_from": "the Materials Project"}, {"formula": "La4Sn3", "space_group": "I-43d", "share_of_atoms": 0.346, "formation_energy_eV_per_atom": -0.931, "structure_is_by_analogy": true}, {"formula": "La3SnI3", "space_group": "I4_132", "share_of_atoms": 0.259, "formation_energy_eV_per_atom": -1.431, "structure_is_by_analogy": true}], "energy_above_that_mixture_meV_per_atom": -2}, "measured": ["Measured at an unlisted temperature: a = 9.673 Å and c = 6.987 Å (Zheng et al., Journal of Alloys and Compounds 347, 79, 2002; COD 1532439). The relaxed volume is 5.1% larger. In the measured cell, the relaxed fractional coordinates put every atom within 0.07 Å of its measured place.", "Measured: volume 31.45 Å³/atom (diffraction)."], "notes_on_the_results": {"notes": ["Its volume ends 5% larger than in the measured structure from which it began, which is beyond the usual error.", "The formation energy is relative to double hcp La, grey Sn and solid I₂.", "The relaxed crystal is itself among the listed phases, one from the Materials Project, and the Materials Project or the COD lists a sample in its space group."]}, "run_times": {"relaxation_and_ground_state": ["r²SCAN single point, 2 runs (18 atoms): 21 s (96 k-points, light settings) and 41 s (36 k-points, spin-polarised) on 4 vCPUs (AMD EPYC).", "r²SCAN single point, 12 runs (spin-polarised): from 18 s (18 atoms, 96 k-points, light settings) to 2.4 min (36 atoms, 48 k-points, light settings) on 16 vCPUs (AMD EPYC), summing to 12 min.", "r²SCAN relaxation, 2 runs (spin-polarised, 4 steps): 38 s (18 atoms, 96 k-points) and 65 s (36 atoms, 36 k-points) on 16 vCPUs (AMD EPYC).", "r²SCAN single point, 2 runs (18 atoms, 96 k-points, spin-polarised, light settings): 3.1 to 3.4 min each on 16 vCPUs (AMD EPYC).", "r²SCAN single point with band energies (18 atoms, 175 k-points, bands at 64 k-points, spin-polarised): 80 s on 16 vCPUs (AMD EPYC).", "r²SCAN single point with density of states (18 atoms, 36 k-points, 288-point k-mesh for the density of states, spin-polarised): 30 s on 16 vCPUs (AMD EPYC).", "r²SCAN+SOC single point with density of states (18 atoms, 36 k-points, 288-point k-mesh for the density of states): 7.8 min on 16 vCPUs (AMD EPYC).", "Together these used 8.1 vCPU-hours."]}}